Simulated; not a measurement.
{"material": "amorphous SiO₂/largely crystalline HfO₂ with an oxide layer of 75% Ca and 25% Ti", "family": "dipole layers between amorphous silica and largely crystalline hafnia", "design": {"dopant": "Ti", "codopant": "Ca", "share": 75}, "added_cations_1e14_per_cm2": {"Ca": 5.44, "Ti": 1.81}, "method": "Learned potentials made this structure. NEP89 quenched the two films, and PET-MAD relaxed them, and then, with every mass set to 25 u, melted the middle of the stack at 5000 K, held it at 3200 K for 4.5 ps, cooled it to 1400 K in 9 ps and then to 100 K, and relaxed it. r²SCAN at 500 eV (PAW, Γ point, dipole correction) then relaxed it for up to 12 steps, towards 0.12 eV/Å. Atoms tagged 0 stayed where the potentials put them, and those tagged 2 moved as one body. The undoped stacks' and crystalline oxides' values were calculated beforehand in the DFT code, with the same PAW files. A threshold shift is the vacuum step of a blank, which is the same stack with a layer of HfO₂, less this stack's.", "check_against_measurements": "This method missed its check: for six elements, differences between mean shifts were 0.32 V off, where 0.25 was allowed and predicting no change gives 0.44. That supports a large change's direction, and not its size. The other quantities are unchecked. No measured shift was compared for Ca. Measured with Ti alone, in other stacks: about +0.25 V for 1 nm of its oxide (Maeng et al., Applied Physics Letters 96, 082905, 2010).", "limits": "There is no silicon channel, gate metal or fixed charge, and the layer was put at the interface by hand. The potentials have no explicit long-range electrostatics. PET-MAD's energies favour large dipoles more than r²SCAN's do, so it probably exaggerates differences between layers. The slab's free faces can set its gap. The melt's height is fixed by an assumed volume for each oxide, which the added thickness mostly repeats.", "note": "This is one small glass. Its step scatters from glass to glass by 0.6 to 1.2 V, depending on the layer, so only the mean of many is a prediction. A state's shares are as the DFT code divides it among the atoms, and another division would give other shares.", "zero_of_the_shifts": "The blank only adds HfO₂ to HfO₂, which should shift nothing, yet its vacuum step lies 0.26 ± 0.05 V from that of the stack with no layer, for an unknown cause. So the zero of these shifts is unsure by about that much, and those from the blank were mostly more negative than the measured ones.", "threshold_shift_of_all_cells_V": {"mean": -0.563, "standard_error": 0.072, "cells": 128, "mean_from_the_stack_with_no_layer": -0.298}, "r2SCAN": {"vacuum_step_hafnia_less_silica_eV": -1.621, "slab_gap_eV": 3.36, "highest_filled_state_shares": {"O": 0.94, "Si": 0.03, "Hf": 0.0, "Ca": 0.03, "Ti": 0.0}, "lowest_empty_state_shares": {"O": 0.2, "Si": 0.01, "Hf": 0.02, "Ca": 0.01, "Ti": 0.75}, "threshold_shift_V": 0.567, "largest_force_left_eV_per_angstrom": 0.414, "dopants": {"Ca": {"effective_coordination_number": 4.94, "oxygen_bond_angstrom": 2.362, "share_of_its_oxygens_on_Si": 0.66, "share_of_its_oxygens_on_Hf": 0.34}, "Ti": {"effective_coordination_number": 4.1, "oxygen_bond_angstrom": 1.869, "share_of_its_oxygens_on_Si": 0.44, "share_of_its_oxygens_on_Hf": 0.44}}, "Si_O_Si_bridges": 40, "oxygens_on_one_Si": 15, "O_O_bonds": 0}, "structure_from_the_learned_potentials": {"cell_angstrom": [10.5, 10.5, 29.0], "elements": "O Si O O O Si Si Si Si O O Si O O Si O O Si O O O Si O O O O O Si Si Si O O O O O Si O Si O Si O O O Si Si O O O Si Si O O Si O Si O O O O O O Si O O Si O O O O O O Si Hf O O Hf O Hf O Hf O O Hf O Hf O O O O O Hf Hf Hf O O Hf O O O Hf O Hf O Hf O O O O Hf Hf Hf Hf O Hf O O O Hf O O O O O Hf O Hf O O O O Hf O O O O Hf O O O O O Hf O O O O Ca O Ca Ti O O O Ca O Ti O Ca Ca Ca O O", "tags": "000101101000011110101101111000110100010111000001100111101000011001010111222211211122221111112221221122221111221112222112212122111112211121222211111111111111111111", "positions_angstrom": [[9.705, 2.914, 5.406], [5.353, 4.503, 6.816], [2.316, 9.972, 5.93], [7.733, 3.76, 12.373], [0.91, 6.389, 7.746], [6.38, 6.381, 15.311], [8.12, 0.78, 13.178], [0.956, 6.766, 6.147], [0.57, 6.696, 12.785], [6.154, 0.969, 8.012], [7.594, 1.298, 5.844], [10.492, 2.656, 8.556], [0.578, 3.699, 7.46], [7.868, 7.868, 10.83], [6.757, 2.674, 11.756], [2.019, 7.313, 10.176], [3.894, 8.834, 11.868], [9.18, 1.547, 6.182], [5.987, 8.718, 9.263], [6.654, 5.392, 6.437], [9.571, 7.289, 13.151], [2.482, 8.506, 11.205], [1.204, 1.643, 8.934], [1.426, 8.013, 12.407], [7.443, 7.301, 14.397], [7.416, 1.127, 11.728], [0.16, 5.505, 11.681], [7.882, 5.614, 7.442], [3.874, 9.891, 6.467], [2.011, 6.292, 8.932], [5.002, 7.25, 15.427], [6.344, 6.043, 10.177], [5.508, 2.968, 6.299], [2.739, 8.694, 16.0], [10.183, 0.298, 5.832], [0.75, 9.684, 6.396], [4.953, 0.424, 5.764], [7.043, 7.537, 9.491], [9.308, 1.839, 7.781], [4.388, 8.65, 15.996], [2.12, 9.833, 10.286], [6.202, 3.21, 10.332], [0.666, 5.363, 5.324], [6.073, 1.426, 6.446], [3.725, 6.947, 6.629], [9.153, 5.271, 6.598], [5.13, 4.514, 8.437], [1.821, 4.843, 9.744], [0.678, 4.224, 10.766], [10.303, 4.247, 6.139], [4.221, 5.457, 6.172], [10.018, 3.587, 9.799], [0.996, 0.086, 9.43], [7.991, 9.618, 13.263], [6.315, 4.565, 9.501], [3.804, 10.355, 8.031], [0.99, 2.912, 11.692], [2.442, 7.147, 5.693], [4.506, 8.368, 6.392], [0.769, 9.697, 8.029], [0.193, 8.203, 5.93], [8.695, 8.358, 14.085], [9.687, 8.982, 15.169], [7.91, 7.113, 8.093], [4.909, 0.551, 8.981], [1.21, 5.966, 14.081], [7.689, 4.542, 8.664], [4.817, 0.737, 10.498], [3.37, 6.848, 8.226], [7.376, 1.494, 14.416], [4.052, 2.619, 14.529], [0.486, 1.345, 12.008], [0.926, 6.559, 23.238], [0.918, 2.557, 21.67], [0.926, 5.082, 21.854], [4.424, 1.305, 23.25], [9.583, 1.198, 20.022], [2.577, 10.055, 17.703], [2.676, 5.409, 23.67], [0.768, 2.426, 19.623], [1.648, 0.692, 12.89], [4.327, 6.156, 18.057], [6.173, 3.968, 22.144], [6.176, 0.157, 23.676], [0.922, 1.302, 23.25], [7.922, 10.336, 21.856], [6.346, 1.268, 19.23], [4.424, 3.665, 18.128], [2.684, 9.006, 19.746], [9.72, 8.97, 20.062], [3.645, 2.457, 16.438], [4.704, 2.276, 19.606], [7.924, 6.558, 23.24], [4.421, 7.806, 21.662], [0.924, 10.337, 21.848], [9.75, 4.971, 18.089], [2.673, 2.599, 23.624], [7.919, 2.558, 21.664], [8.074, 9.17, 18.004], [9.705, 10.342, 18.496], [6.176, 7.848, 23.618], [7.923, 1.307, 23.248], [4.425, 10.333, 21.861], [2.674, 3.967, 22.148], [9.688, 3.77, 19.992], [5.744, 2.472, 16.281], [3.788, 1.14, 18.246], [5.091, 9.932, 15.342], [6.174, 9.22, 22.146], [9.673, 9.223, 22.134], [7.828, 7.931, 19.524], [2.685, 4.981, 18.45], [6.189, 3.74, 20.003], [4.425, 6.553, 23.245], [2.668, 7.851, 23.615], [9.666, 2.603, 23.626], [7.92, 7.808, 21.655], [0.96, 7.622, 19.486], [2.667, 6.446, 19.919], [9.675, 5.413, 23.668], [4.423, 5.082, 21.855], [9.458, 6.604, 19.206], [9.674, 7.854, 23.605], [4.453, 7.687, 19.463], [4.421, 2.554, 21.665], [2.673, 9.219, 22.14], [0.862, 3.721, 18.099], [10.058, 5.286, 16.136], [1.16, 6.284, 17.937], [6.08, 8.922, 20.068], [6.089, 5.014, 18.23], [9.675, 0.159, 23.666], [6.174, 5.407, 23.668], [2.409, 0.877, 16.135], [2.631, 4.281, 16.361], [7.994, 2.402, 19.413], [2.669, 0.156, 23.669], [6.354, 6.495, 19.51], [7.924, 5.086, 21.853], [0.926, 7.808, 21.652], [6.171, 2.599, 23.619], [9.672, 3.97, 22.149], [7.94, 4.028, 18.093], [8.636, 1.346, 17.696], [6.137, 4.914, 14.613], [2.641, 3.476, 19.993], [3.846, 0.727, 13.084], [1.096, 0.822, 18.493], [0.544, 0.698, 14.91], [5.915, 3.001, 14.514], [9.687, 1.216, 13.047], [0.733, 8.935, 17.858], [6.958, 6.14, 16.791], [6.12, 9.402, 11.389], [10.463, 0.504, 10.677], [1.027, 4.473, 15.333], [4.496, 8.867, 17.694], [0.78, 7.526, 15.992], [6.675, 0.382, 16.86], [7.978, 5.928, 12.072], [0.621, 2.94, 14.811], [5.486, 2.42, 12.717]]}, "structure_after_r2SCAN": {"cell_angstrom": [10.5, 10.5, 29.0], "elements": "O Si O O O Si Si Si Si O O Si O O Si O O Si O O O Si O O O O O Si Si Si O O O O O Si O Si O Si O O O Si Si O O O Si Si O O Si O Si O O O O O O Si O O Si O O O O O O Si Hf O O Hf O Hf O Hf O O Hf O Hf O O O O O Hf Hf Hf O O Hf O O O Hf O Hf O Hf O O O O Hf Hf Hf Hf O Hf O O O Hf O O O O O Hf O Hf O O O O Hf O O O O Hf O O O O O Hf O O O O Ca O Ca Ti O O O Ca O Ti O Ca Ca Ca O O", "tags": "000101101000011110101101111000110100010111000001100111101000011001010111222211211122221111112221221122221111221112222112212122111112211121222211111111111111111111", "positions_angstrom": [[9.705, 2.914, 5.406], [5.353, 4.503, 6.816], [2.316, 9.972, 5.93], [7.176, 3.86, 12.688], [0.91, 6.389, 7.746], [6.298, 6.877, 15.182], [8.175, 0.977, 13.099], [0.956, 6.766, 6.147], [0.502, 6.816, 12.707], [6.154, 0.969, 8.012], [7.594, 1.298, 5.844], [10.492, 2.656, 8.556], [0.578, 3.699, 7.46], [7.813, 7.886, 10.876], [6.5, 2.678, 11.812], [1.99, 7.322, 10.159], [3.908, 8.713, 11.822], [9.18, 1.547, 6.182], [6.023, 8.797, 9.247], [6.654, 5.392, 6.437], [9.495, 7.379, 13.107], [2.478, 8.523, 11.165], [1.204, 1.643, 8.934], [1.318, 8.15, 12.311], [7.355, 7.766, 14.27], [7.442, 1.361, 11.674], [0.193, 5.542, 11.679], [7.882, 5.614, 7.442], [3.874, 9.891, 6.467], [2.011, 6.292, 8.932], [4.92, 7.727, 15.354], [6.308, 6.109, 10.144], [5.508, 2.968, 6.299], [2.734, 9.261, 15.874], [10.183, 0.298, 5.832], [0.75, 9.684, 6.396], [4.953, 0.424, 5.764], [7.049, 7.589, 9.492], [9.308, 1.839, 7.781], [4.371, 9.142, 15.921], [2.173, 9.863, 10.255], [6.124, 3.351, 10.416], [0.666, 5.363, 5.324], [6.073, 1.426, 6.446], [3.725, 6.947, 6.629], [9.153, 5.271, 6.598], [5.13, 4.514, 8.437], [1.846, 4.849, 9.725], [0.702, 4.267, 10.748], [10.303, 4.247, 6.139], [4.221, 5.457, 6.172], [10.029, 3.599, 9.804], [1.016, 0.085, 9.42], [8.106, 9.829, 12.992], [6.31, 4.629, 9.493], [3.804, 10.355, 8.031], [1.083, 2.95, 11.629], [2.442, 7.147, 5.693], [4.506, 8.368, 6.392], [0.769, 9.697, 8.029], [0.193, 8.203, 5.93], [8.727, 8.623, 13.912], [9.687, 9.294, 14.996], [7.91, 7.113, 8.093], [4.909, 0.551, 8.981], [1.189, 6.232, 14.055], [7.689, 4.542, 8.664], [4.862, 0.799, 10.486], [3.37, 6.848, 8.226], [7.507, 1.59, 14.406], [3.999, 3.477, 14.388], [0.532, 1.417, 11.962], [0.942, 7.169, 23.133], [0.934, 3.167, 21.565], [0.942, 5.692, 21.749], [4.44, 1.915, 23.145], [9.625, 1.807, 19.918], [2.6, 10.67, 17.574], [2.692, 6.019, 23.565], [0.789, 3.037, 19.497], [1.599, 0.781, 12.968], [4.344, 6.742, 18.011], [6.189, 4.578, 22.039], [6.192, 0.767, 23.571], [0.938, 1.912, 23.144], [7.938, 10.946, 21.75], [6.359, 1.878, 19.124], [4.494, 4.238, 17.98], [2.694, 9.629, 19.632], [9.75, 9.598, 19.953], [3.702, 3.095, 16.298], [4.725, 2.87, 19.495], [7.94, 7.168, 23.135], [4.436, 8.416, 21.557], [0.94, 10.947, 21.743], [9.733, 5.581, 18.03], [2.689, 3.209, 23.519], [7.935, 3.168, 21.559], [8.119, 9.78, 17.883], [9.738, 10.954, 18.386], [6.192, 8.458, 23.513], [7.939, 1.917, 23.143], [4.441, 10.943, 21.756], [2.69, 4.577, 22.043], [9.72, 4.378, 19.893], [5.756, 2.945, 16.029], [3.75, 1.751, 18.166], [5.092, 10.379, 15.209], [6.19, 9.83, 22.041], [9.689, 9.833, 22.029], [7.849, 8.571, 19.424], [2.702, 5.592, 18.358], [6.192, 4.347, 19.917], [4.44, 7.163, 23.14], [2.684, 8.461, 23.51], [9.682, 3.213, 23.521], [7.936, 8.418, 21.55], [0.971, 8.243, 19.372], [2.666, 7.069, 19.825], [9.691, 6.023, 23.563], [4.439, 5.692, 21.75], [9.469, 7.236, 19.117], [9.69, 8.464, 23.5], [4.468, 8.299, 19.38], [4.436, 3.164, 21.56], [2.688, 9.829, 22.035], [0.836, 4.311, 17.958], [9.989, 5.847, 16.082], [1.161, 6.869, 17.854], [6.091, 9.542, 19.962], [6.11, 5.61, 18.166], [9.691, 0.769, 23.561], [6.19, 6.017, 23.563], [2.577, 1.428, 15.894], [2.641, 4.866, 16.318], [8.008, 2.984, 19.307], [2.685, 0.766, 23.564], [6.4, 7.13, 19.385], [7.939, 5.696, 21.748], [0.942, 8.418, 21.546], [6.187, 3.209, 23.514], [9.688, 4.58, 22.044], [7.944, 4.616, 18.023], [8.677, 1.958, 17.594], [6.078, 5.499, 14.359], [2.654, 4.094, 19.868], [3.702, 0.914, 13.603], [1.104, 1.465, 18.285], [0.456, 1.168, 14.909], [5.83, 3.52, 14.267], [9.708, 1.516, 12.953], [0.755, 9.543, 17.715], [6.911, 6.614, 16.636], [6.034, 9.481, 11.404], [10.498, 0.497, 10.69], [0.948, 4.906, 15.403], [4.475, 9.418, 17.59], [0.823, 8.003, 15.839], [6.846, 0.942, 16.521], [7.572, 6.115, 12.322], [0.539, 3.367, 14.864], [5.306, 2.267, 12.796]]}, "run_times": ["melt and quench of 2 cells with the learned potential PET-MAD, 64 runs (162 atoms): 3,599 to 6,695 s each on 4 vCPUs (AMD EPYC, Intel Xeon).", "r²SCAN relaxation, 128 runs (162 atoms): 122 to 796 s each on 16 vCPUs (AMD EPYC, Intel Xeon).", "HSE06 single point, 4 runs (162 atoms): 448 to 781 s each on 16 vCPUs (AMD EPYC, Intel Xeon)."]}